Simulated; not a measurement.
{"series": "Hf0.5Zr0.5O2 with n N on anion sites and n F on anion sites, in a cell of 32 formula units, stress-free", "what_changes": "the number n", "about": "These values are gathered from the members' own records, and the series may have further members that aren't given here. A pair of members is compared in the methods that have both. The methods disagree on it if two put it in opposite orders, each by more than any stated margin, and it's otherwise too close to tell if one is within that margin. Signs are counted likewise. A percentage is null where the mean size is within the margin. Agreement between methods doesn't show that they're right.", "quantities": [{"quantity": "the monoclinic (P2₁/c) phase's energy over the polar phase's, in meV per formula unit", "methods_and_checks": ["DFT, from structures that the learned potential PET-MAD proposed. Each semilocal functional has its own relaxations, and any other method is a single point on those of r²SCAN+rVV10. The nearest checks against measurements follow, for r²SCAN+rVV10. The tetragonal phase's energy over the monoclinic's at 0 K, against the heats of that change in hot HfO2 and ZrO2: 28% too high on 2 values (mark 30%); the change is 98% off. This missed our marks. Whether the dopants with which one lab found a high remanent polarisation (Y, La, Sr, Ba, Nd, Sm and Er) favour polar over monoclinic HfO2, at 6.25%, more than those with a low one (Al, Ga, In, Mg, Co and Ni): 42 of 42 pairs go the right way. This met our marks. The order within either group wasn't tested. Which way HfO2's phases move with more Y, Sr, Ba, Mg or Ce, against experiment: 5 of 6 go the right way. This met our marks. The wrong one is Mg's."], "members": [{"member": "n = 0 (Hf16Zr16O64)", "r²SCAN+rVV10": -38.9, "r²SCAN": -55.7, "PBEsol": -56.4, "LDA": -44.2, "HSE06": -65.6}, {"member": "n = 1 (Hf16Zr16O62NF)", "r²SCAN+rVV10": -41.3, "r²SCAN": -58.2, "PBEsol": -58.6, "LDA": -46.6, "HSE06": -68.7}, {"member": "n = 2 (Hf16Zr16O60N2F2)", "r²SCAN+rVV10": -45.4, "r²SCAN": -62.3, "PBEsol": -61.9, "LDA": -50.4, "HSE06": -72.9}], "agreement": {"margin": 2.0, "all methods": {"on_each_member's_sign": {"agree": 3, "disagree": 0}, "on_each_pair's_order": {"agree": 3, "disagree": 0}}, "r²SCAN against r²SCAN+rVV10": {"on_each_member's_sign": {"agree": 3, "disagree": 0}, "on_each_pair's_order": {"agree": 3, "disagree": 0}, "mean_difference": -16.9, "mean_absolute_difference_as_percent_of_the_mean_size": 40.3, "mean_absolute_difference_in_changes_between_members_as_percent_of_their_mean_size": 1.5}, "PBEsol against r²SCAN+rVV10": {"on_each_member's_sign": {"agree": 3, "disagree": 0}, "on_each_pair's_order": {"agree": 3, "disagree": 0}, "mean_difference": -17.1, "mean_absolute_difference_as_percent_of_the_mean_size": 40.8, "mean_absolute_difference_in_changes_between_members_as_percent_of_their_mean_size": 15.4}, "LDA against r²SCAN+rVV10": {"on_each_member's_sign": {"agree": 3, "disagree": 0}, "on_each_pair's_order": {"agree": 3, "disagree": 0}, "mean_difference": -5.2, "mean_absolute_difference_as_percent_of_the_mean_size": 12.4, "mean_absolute_difference_in_changes_between_members_as_percent_of_their_mean_size": 4.6}, "HSE06 against r²SCAN+rVV10": {"on_each_member's_sign": {"agree": 3, "disagree": 0}, "on_each_pair's_order": {"agree": 3, "disagree": 0}, "mean_difference": -27.2, "mean_absolute_difference_as_percent_of_the_mean_size": 65.0, "mean_absolute_difference_in_changes_between_members_as_percent_of_their_mean_size": 12.3}}}, {"quantity": "the tetragonal (P4₂/nmc) phase's energy over the polar phase's, in meV per formula unit", "methods_and_checks": ["DFT, from structures that the learned potential PET-MAD proposed. Each semilocal functional has its own relaxations, and any other method is a single point on those of r²SCAN+rVV10. The nearest checks against measurements follow, for r²SCAN+rVV10. The tetragonal phase's energy over the monoclinic's at 0 K, against the heats of that change in hot HfO2 and ZrO2: 28% too high on 2 values (mark 30%); the change is 98% off. This missed our marks. Whether the dopants with which one lab found a high remanent polarisation (Y, La, Sr, Ba, Nd, Sm and Er) favour polar over monoclinic HfO2, at 6.25%, more than those with a low one (Al, Ga, In, Mg, Co and Ni): 42 of 42 pairs go the right way. This met our marks. The order within either group wasn't tested. Which way HfO2's phases move with more Y, Sr, Ba, Mg or Ce, against experiment: 5 of 6 go the right way. This met our marks. The wrong one is Mg's."], "members": [{"member": "n = 0 (Hf16Zr16O64)", "r²SCAN+rVV10": 53.9, "r²SCAN": 56.4, "PBEsol": 50.5, "LDA": 39.2, "HSE06": 54.2}, {"member": "n = 1 (Hf16Zr16O62NF)", "note": "Its own record lists a doubt. Of the Hf and Zr that could have eight bonds in the tetragonal cell, fewer keep them in r²SCAN (50%) than in r²SCAN+rVV10 (94%). So that cell has distorted there, and part of the difference between the functionals is one of structure.", "r²SCAN+rVV10": 55.4, "LDA": 42.2, "HSE06": 56.4}, {"member": "n = 2 (Hf16Zr16O60N2F2)", "note": "Its own record lists a doubt. The cell that is listed as tetragonal is so only on average. It has distorted with the cell's own period, and only 69% of the Hf and Zr that could have eight bonds keep them. An undistorted tetragonal phase would lie higher.", "r²SCAN": 52.3, "PBEsol": 49.4, "LDA": 43.2, "HSE06": 52.1}]}, {"quantity": "the polar phase's gap, in eV", "methods_and_checks": ["DFT, from structures that the learned potential PET-MAD proposed. Each semilocal functional has its own relaxations, and any other method is a single point on those of r²SCAN+rVV10. The gap counts a defect's level. The nearest checks against measurements follow. The HSE06 gap, against a film of Hf0.5Zr0.5O2: 6% too high on 1 value (mark 10%). This met our marks."], "members": [{"member": "n = 0 (Hf16Zr16O64)", "r²SCAN+rVV10": 4.58, "r²SCAN": 4.58, "PBEsol": 4.03, "LDA": 4.05, "HSE06": 5.72}, {"member": "n = 1 (Hf16Zr16O62NF)", "r²SCAN+rVV10": 4.3, "r²SCAN": 4.32, "PBEsol": 3.81, "LDA": 3.79, "HSE06": 5.33}, {"member": "n = 2 (Hf16Zr16O60N2F2)", "r²SCAN+rVV10": 4.27, "r²SCAN": 4.28, "PBEsol": 3.79, "LDA": 3.77, "HSE06": 5.3}], "agreement": {"margin": 0.03, "all methods": {"on_each_member's_sign": {"agree": 3, "disagree": 0}, "on_each_pair's_order": {"agree": 2, "disagree": 0, "too_close_to_tell": 1}}, "r²SCAN against r²SCAN+rVV10": {"on_each_member's_sign": {"agree": 3, "disagree": 0}, "on_each_pair's_order": {"agree": 2, "disagree": 0, "too_close_to_tell": 1}, "mean_difference": 0.01, "mean_absolute_difference_as_percent_of_the_mean_size": 0.2, "mean_absolute_difference_in_changes_between_members_as_percent_of_their_mean_size": 6.5}, "PBEsol against r²SCAN+rVV10": {"on_each_member's_sign": {"agree": 3, "disagree": 0}, "on_each_pair's_order": {"agree": 2, "disagree": 0, "too_close_to_tell": 1}, "mean_difference": -0.507, "mean_absolute_difference_as_percent_of_the_mean_size": 11.6, "mean_absolute_difference_in_changes_between_members_as_percent_of_their_mean_size": 22.6}, "LDA against r²SCAN+rVV10": {"on_each_member's_sign": {"agree": 3, "disagree": 0}, "on_each_pair's_order": {"agree": 2, "disagree": 0, "too_close_to_tell": 1}, "mean_difference": -0.513, "mean_absolute_difference_as_percent_of_the_mean_size": 11.7, "mean_absolute_difference_in_changes_between_members_as_percent_of_their_mean_size": 9.7}, "HSE06 against r²SCAN+rVV10": {"on_each_member's_sign": {"agree": 3, "disagree": 0}, "on_each_pair's_order": {"agree": 2, "disagree": 0, "too_close_to_tell": 1}, "mean_difference": 1.07, "mean_absolute_difference_as_percent_of_the_mean_size": 24.3, "mean_absolute_difference_in_changes_between_members_as_percent_of_their_mean_size": 35.5}}}, {"quantity": "the barrier to uniform reversal by the tetragonal structure, in meV per formula unit", "methods_and_checks": ["DFT, from structures that the learned potential PET-MAD proposed. Each semilocal functional has its own relaxations, and any other method is a single point on those of r²SCAN+rVV10. A barrier is its top over the starting state, so it leaves out the larger climb from any lower structure on the way. Barriers have no measured values. The nearest checks against measurements follow, for r²SCAN+rVV10. The steepest slope of a uniform reversal's energy against its polarisation, on the route where it's least, against the coercive fields along c of (111) HfO2 films with Ce, Y or Zr: 7.7 times as large on 5 values (mark 50%). This missed our marks. Films switch by nuclei and moving walls."], "members": [{"member": "n = 0 (Hf16Zr16O64)", "r²SCAN+rVV10": 62.2, "r²SCAN": 61.1, "PBEsol": 59.2, "LDA": 56.9, "HSE06": 59.4}, {"member": "n = 1 (Hf16Zr16O62NF)", "r²SCAN+rVV10": 63.9, "r²SCAN": 64.1, "PBEsol": 60.8, "LDA": 57.0, "HSE06": 62.0}, {"member": "n = 2 (Hf16Zr16O60N2F2)", "r²SCAN+rVV10": 65.1, "r²SCAN": 65.8, "PBEsol": 62.2, "LDA": 57.9, "HSE06": 64.0}], "agreement": {"margin": 2.0, "all methods": {"on_each_member's_sign": {"agree": 3, "disagree": 0}, "on_each_pair's_order": {"agree": 0, "disagree": 0, "too_close_to_tell": 3}}, "r²SCAN against r²SCAN+rVV10": {"on_each_member's_sign": {"agree": 3, "disagree": 0}, "on_each_pair's_order": {"agree": 1, "disagree": 0, "too_close_to_tell": 2}, "mean_difference": -0.0667, "mean_absolute_difference_as_percent_of_the_mean_size": 1.0, "mean_absolute_difference_in_changes_between_members_as_percent_of_their_mean_size": null}, "PBEsol against r²SCAN+rVV10": {"on_each_member's_sign": {"agree": 3, "disagree": 0}, "on_each_pair's_order": {"agree": 1, "disagree": 0, "too_close_to_tell": 2}, "mean_difference": -3.0, "mean_absolute_difference_as_percent_of_the_mean_size": 4.7, "mean_absolute_difference_in_changes_between_members_as_percent_of_their_mean_size": null}, "LDA against r²SCAN+rVV10": {"on_each_member's_sign": {"agree": 3, "disagree": 0}, "on_each_pair's_order": {"agree": 0, "disagree": 0, "too_close_to_tell": 3}, "mean_difference": -6.47, "mean_absolute_difference_as_percent_of_the_mean_size": 10.1, "mean_absolute_difference_in_changes_between_members_as_percent_of_their_mean_size": null}, "HSE06 against r²SCAN+rVV10": {"on_each_member's_sign": {"agree": 3, "disagree": 0}, "on_each_pair's_order": {"agree": 1, "disagree": 0, "too_close_to_tell": 2}, "mean_difference": -1.93, "mean_absolute_difference_as_percent_of_the_mean_size": 3.0, "mean_absolute_difference_in_changes_between_members_as_percent_of_their_mean_size": null}}}, {"quantity": "the barrier to uniform reversal across the cation planes, in meV per formula unit", "methods_and_checks": ["DFT, from structures that the learned potential PET-MAD proposed. Each semilocal functional has its own relaxations, and any other method is a single point on those of r²SCAN+rVV10. A barrier is its top over the starting state, so it leaves out the larger climb from any lower structure on the way. Barriers have no measured values. The nearest checks against measurements follow, for r²SCAN+rVV10. The steepest slope of a uniform reversal's energy against its polarisation, on the route where it's least, against the coercive fields along c of (111) HfO2 films with Ce, Y or Zr: 7.7 times as large on 5 values (mark 50%). This missed our marks. Films switch by nuclei and moving walls."], "members": [{"member": "n = 0 (Hf16Zr16O64)", "r²SCAN+rVV10": 148.2, "r²SCAN": 161.8, "PBEsol": 152.4, "LDA": 148.3, "HSE06": 181.5}, {"member": "n = 1 (Hf16Zr16O62NF)", "r²SCAN+rVV10": 146.6, "r²SCAN": 158.6, "PBEsol": 148.0, "LDA": 145.4, "HSE06": 176.7}, {"member": "n = 2 (Hf16Zr16O60N2F2)", "r²SCAN+rVV10": 150.3, "r²SCAN": 161.4, "PBEsol": 150.2, "LDA": 148.9, "HSE06": 177.9}], "agreement": {"margin": 2.0, "all methods": {"on_each_member's_sign": {"agree": 3, "disagree": 0}, "on_each_pair's_order": {"agree": 0, "disagree": 1, "too_close_to_tell": 2}}, "r²SCAN against r²SCAN+rVV10": {"on_each_member's_sign": {"agree": 3, "disagree": 0}, "on_each_pair's_order": {"agree": 1, "disagree": 0, "too_close_to_tell": 2}, "mean_difference": 12.2, "mean_absolute_difference_as_percent_of_the_mean_size": 8.2, "mean_absolute_difference_in_changes_between_members_as_percent_of_their_mean_size": 67.6}, "PBEsol against r²SCAN+rVV10": {"on_each_member's_sign": {"agree": 3, "disagree": 0}, "on_each_pair's_order": {"agree": 1, "disagree": 1, "too_close_to_tell": 1}, "mean_difference": 1.83, "mean_absolute_difference_as_percent_of_the_mean_size": 1.3, "mean_absolute_difference_in_changes_between_members_as_percent_of_their_mean_size": 116.2}, "LDA against r²SCAN+rVV10": {"on_each_member's_sign": {"agree": 3, "disagree": 0}, "on_each_pair's_order": {"agree": 1, "disagree": 0, "too_close_to_tell": 2}, "mean_difference": -0.833, "mean_absolute_difference_as_percent_of_the_mean_size": 0.6, "mean_absolute_difference_in_changes_between_members_as_percent_of_their_mean_size": 40.5}, "HSE06 against r²SCAN+rVV10": {"on_each_member's_sign": {"agree": 3, "disagree": 0}, "on_each_pair's_order": {"agree": 0, "disagree": 1, "too_close_to_tell": 2}, "mean_difference": 30.3, "mean_absolute_difference_as_percent_of_the_mean_size": 20.4, "mean_absolute_difference_in_changes_between_members_as_percent_of_their_mean_size": 154.1}}}, {"quantity": "the barrier on the lowest free path found, in meV per formula unit", "methods_and_checks": ["DFT, from structures that the learned potential PET-MAD proposed. Each semilocal functional has its own relaxations, and any other method is a single point on those of r²SCAN+rVV10. A barrier is its top over the starting state, so it leaves out the larger climb from any lower structure on the way. On a free path the rows of atoms needn't reverse in step, so its barrier depends on the cell's size. The main method is r²SCAN+rVV10. The other methods have only the saddle that is highest in the main one. Barriers have no measured values. The nearest checks against measurements follow, for r²SCAN+rVV10. The steepest slope of a uniform reversal's energy against its polarisation, on the route where it's least, against the coercive fields along c of (111) HfO2 films with Ce, Y or Zr: 7.7 times as large on 5 values (mark 50%). This missed our marks. Films switch by nuclei and moving walls."], "members": [{"member": "n = 0 (Hf16Zr16O64)", "r²SCAN+rVV10": 56.8, "r²SCAN": 61.4, "PBEsol": 56.3, "LDA": 55.9}, {"member": "n = 1 (Hf16Zr16O62NF)", "r²SCAN+rVV10": 55.5, "r²SCAN": 59.8, "PBEsol": 54.8, "LDA": 54.7, "HSE06": 66.0}, {"member": "n = 2 (Hf16Zr16O60N2F2)", "r²SCAN+rVV10": 58.3, "r²SCAN": 62.2, "PBEsol": 57.6, "LDA": 57.7, "HSE06": 68.0}]}, {"quantity": "the polarisation that reverses by the tetragonal structure, in μC/cm²", "methods_and_checks": ["DFT, from structures that the learned potential PET-MAD proposed. Each semilocal functional has its own relaxations, and any other method is a single point on those of r²SCAN+rVV10. The nearest checks against measurements follow, for r²SCAN+rVV10. The polarisation by the tetragonal route, against spontaneous ones inferred from Y-doped HfO2 films: 12% off on 3 values (mark 20%). This met our marks. That polarisation, against √3 times the remanent one of (111) HfO2 films with Ce, Y or Zr: 2.1 times as large on 5 values (mark 20%); the changes are 46% off; 2 of 2 go the right way. This missed our marks. A remanent value counts only the part of a film that is polar and switches."], "members": [{"member": "n = 0 (Hf16Zr16O64)", "r²SCAN+rVV10": 53.8, "r²SCAN": 52.0, "PBEsol": 54.5, "LDA": 56.7}, {"member": "n = 1 (Hf16Zr16O62NF)", "r²SCAN+rVV10": 52.1, "r²SCAN": 50.4, "LDA": 54.9}, {"member": "n = 2 (Hf16Zr16O60N2F2)", "r²SCAN+rVV10": 50.7, "r²SCAN": 49.2, "PBEsol": 51.4, "LDA": 53.3}]}, {"quantity": "the polarisation that reverses across the cation planes, in μC/cm²", "methods_and_checks": ["DFT, from structures that the learned potential PET-MAD proposed. Each semilocal functional has its own relaxations, and any other method is a single point on those of r²SCAN+rVV10. The nearest checks against measurements follow, for r²SCAN+rVV10. The polarisation by the tetragonal route, against spontaneous ones inferred from Y-doped HfO2 films: 12% off on 3 values (mark 20%). This met our marks. That polarisation, against √3 times the remanent one of (111) HfO2 films with Ce, Y or Zr: 2.1 times as large on 5 values (mark 20%); the changes are 46% off; 2 of 2 go the right way. This missed our marks. A remanent value counts only the part of a film that is polar and switches."], "members": [{"member": "n = 0 (Hf16Zr16O64)", "r²SCAN+rVV10": 67.3, "r²SCAN": 68.5, "PBEsol": 67.0, "LDA": 66.7}, {"member": "n = 1 (Hf16Zr16O62NF)", "r²SCAN+rVV10": 66.7, "r²SCAN": 67.7, "PBEsol": 66.3, "LDA": 66.2}, {"member": "n = 2 (Hf16Zr16O60N2F2)", "r²SCAN+rVV10": 66.4, "r²SCAN": 67.4, "PBEsol": 66.0, "LDA": 66.0}], "agreement": {"margin": 0.3, "all methods": {"on_each_member's_sign": {"agree": 3, "disagree": 0}, "on_each_pair's_order": {"agree": 2, "disagree": 0, "too_close_to_tell": 1}}, "r²SCAN against r²SCAN+rVV10": {"on_each_member's_sign": {"agree": 3, "disagree": 0}, "on_each_pair's_order": {"agree": 2, "disagree": 0, "too_close_to_tell": 1}, "mean_difference": 1.07, "mean_absolute_difference_as_percent_of_the_mean_size": 1.6, "mean_absolute_difference_in_changes_between_members_as_percent_of_their_mean_size": 22.2}, "PBEsol against r²SCAN+rVV10": {"on_each_member's_sign": {"agree": 3, "disagree": 0}, "on_each_pair's_order": {"agree": 2, "disagree": 0, "too_close_to_tell": 1}, "mean_difference": -0.367, "mean_absolute_difference_as_percent_of_the_mean_size": 0.5, "mean_absolute_difference_in_changes_between_members_as_percent_of_their_mean_size": 11.1}, "LDA against r²SCAN+rVV10": {"on_each_member's_sign": {"agree": 3, "disagree": 0}, "on_each_pair's_order": {"agree": 2, "disagree": 0, "too_close_to_tell": 1}, "mean_difference": -0.5, "mean_absolute_difference_as_percent_of_the_mean_size": 0.7, "mean_absolute_difference_in_changes_between_members_as_percent_of_their_mean_size": 22.2}}}]}